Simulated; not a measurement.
{"formula": "HfCr2Ga4", "space_group": "I4/mmm", "property": "magnetic ground state among collinear orders", "method": {"name": "r²SCAN", "program": "dft", "known_error": "On metals of V to Ni other than oxides and halides in our tests, it told rightly whether a magnet has a net moment or is an antiferromagnet in 82 of 96, made strong magnets' net moments 14% too large on average, and gave moments to 13 of 22 that have no magnetic order. Its competing phases and elements may have used any of our builds. Put on one zero, their energies agreed within 0.13 meV per atom in nine of ten, but about one magnetic run in fifty ended in another state."}, "notes": ["The moments are spins alone, and a site's is that within a sphere whose radius is about 0.4 of its atom's shortest bond.", "The values with spin–orbit coupling rest on a further run, with no atom moved and the spins started along c. All the others leave it out.", "r²SCAN puts the magnetic metals Cr, Fe and Co too low in energy beside many of their compounds, so one that has been made can seem unstable, most of all where that element is among its competing phases.", "Plain r²SCAN's moments in the antiferromagnetic metals that we tested were about right where the measured ones are large, but 1 to 2 μB too high where those are about 2 μB or less. Plain r²SCAN also gives moments, small or large, to many metals that have no magnetic order."], "caution": "Some of these results are doubtful; see the notes after them.", "structure": {"cell": {"a": 6.484, "c": 5.185}, "sites": [["Hf", "2a", 0, 0, 0], ["Cr", "4d", 0, 0.5, 0.25], ["Ga", "8h", 0.3045, 0.3045, 0]], "relaxed_in": "r²SCAN", "starting_structure": "a calculated one from the Alexandria database"}, "values": {"magnetic_order": "antiferromagnetic", "kind_of_order_is_decided_in_this_method": true, "net_moment_μB_per_formula_unit": 0.0, "site_moments_μB": {"Cr": [2.97, -2.97]}, "with_spin_orbit": {"sizes_of_spin_moments_μB": {"Cr": 2.97}}, "without_it_on_the_same_k_points": {"sizes_of_spin_moments_μB": {"Cr": 2.97}}, "list_of_orders": [{"order": "the ground state's order (spins opposed in all of the Cr–Cr pairs at 2.59 Å and none at 4.59 Å)", "energy_meV_per_magnetic_atom": -276}, {"order": "spins opposed in all of the Cr–Cr pairs at 2.59 Å and all at 4.59 Å", "energy_meV_per_magnetic_atom": -254}, {"order": "spins opposed in all of the Cr–Cr pairs at 2.59 Å and half at 4.59 Å", "energy_meV_per_magnetic_atom": -189}, {"order": "spins opposed in half of the Cr–Cr pairs at 2.59 Å and half at 4.59 Å", "energy_meV_per_magnetic_atom": -118}, {"order": "parallel spins", "energy_meV_per_magnetic_atom": 0}]}, "ground_state": {"method": "r²SCAN", "program": "dft", "energy_above_hull_meV_per_atom": 61}, "notes_on_the_results": {"notes": ["By their coarse meshes of k-points, the list's energies can be several meV off.", "Spins are opposed in all of the Cr–Cr pairs at 2.59 Å. The spins form alternating (001) layers, 2.6 Å apart.", "This is the lowest state found from 26 collinear starts. The list's distances and energies, per Cr, are from rougher runs with fewer k-points, on one structure close to the final one. With the two compared states relaxed and with the full k-points, this state lies 207 meV per Cr below parallel spins. The list leaves out further states, from −17.7 up."]}}